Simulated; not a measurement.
{"formula": "Sc2NbPd9", "space_group": "P4/mmm", "property": "Bader charges", "method": {"name": "r²SCAN, with Bader's analysis of the density", "program": "our DFT code", "known_error": "In our tests on over 100 crystals, our DFT code's and VASP's mean charges of an element differed by 0.01 e in the median, and by about 0.3 e at most, in perchlorates, where our DFT code's match a calculation with all the electrons."}, "notes": ["Sites are numbered by element in the order of the structure's list, and are given only where an element's atoms differ by 0.05 e or more.", "A Bader charge is not an oxidation state: in a salt it's usually smaller, and in an alloy it also counts how the atoms share the space.", "Our own script averages the atoms' charges, and gives any maximum of the density on a bond between two like atoms of a non-metal or metalloid to those atoms.", "Electrons between the atoms, as in an electride, count as an atom's unless the density has a maximum there."], "values": {"mean_charges_e": {"Sc": 1.66, "Nb": 1.52, "Pd": -0.54}, "charges_of_unlike_sites_e": {"Pd1": -0.45, "Pd2": -0.59, "Pd3": -0.59, "Pd4": -0.51}, "mean_basin_volumes_Å3": {"Sc": 9.9, "Nb": 12.7, "Pd": 17.1}}, "structure": {"cell": {"a": 3.955, "c": 11.91}, "sites": [["Sc", "2g", 0, 0, 0.3377], ["Nb", "1a", 0, 0, 0], ["Pd", "1c", 0.5, 0.5, 0], ["Pd", "2e", 0, 0.5, 0.5], ["Pd", "2h", 0.5, 0.5, 0.3301], ["Pd", "4i", 0, 0.5, 0.1604]], "relaxed_in": "r²SCAN", "starting_structure": "a calculated one from the Alexandria database"}, "ground_state": {"method": "r²SCAN", "program": "our DFT code", "energy_above_hull_meV_per_atom": 0, "magnetic_order": "none"}, "run_times": {"this_property": ["Our DFT code, r²SCAN single point with Bader charges (12 atoms, 486 k-points): 21 s on 4 vCPUs (AMD EPYC)."]}}